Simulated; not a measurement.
{"formula": "Zn4Se3S", "space_group": "P-43m", "property": "point defect", "of": {"defect": "N on Se's site"}, "method": {"name": "HSE06 supercell at one k-point, with the atoms relaxed from where r²SCAN left them after a search in PBEsol, and corrected for its size, with r²SCAN's changes of energy in a larger supercell of 96 atoms", "program": "VASP 6.6.1, with our DFT code for the band gap and the permittivities, and pydefect 0.10.1 for the correction", "known_error": "Only two deep acceptors' levels were checked, which were 0.06 and 0.13 eV deeper than measured; those tests had no larger supercell and no relaxation in the hybrid."}, "notes": ["Only the nearest neighbours are listed, so longer bonds may be left out.", "The remaining notes are on the crystal's structure and ground state.", "The gap in r²SCAN is typically 20 to 30% too narrow, by our tests."], "caution": "Some of these results are doubtful; see the notes after them.", "values": {"host_band_gap_eV": 2.58, "stable_charges": [0, -1], "transition_levels": [{"charges": "0/-1", "above_valence_band_eV": 0.12, "below_conduction_band_eV": 2.46, "kind": "shallow acceptor"}]}, "structure": {"cell": {"a": 5.597}, "sites": [["Zn", "4e", 0.2436, 0.2436, 0.2436], ["Se", "3c", 0, 0.5, 0.5], ["S", "1a", 0, 0, 0]], "relaxed_in": "r²SCAN", "starting_structure": "an ordered model of a disordered alloy, made by putting other elements into a structure from the Materials Project or the Crystallography Open Database and relaxing it with the learned potential PET-OMat"}, "ground_state": {"method": "r²SCAN", "program": "our DFT code", "energy_above_hull_meV_per_atom": 7, "magnetic_order": "none"}, "notes_on_the_results": {"notes": ["Charges from +3 to −1 were calculated, in a supercell of 48 atoms whose images lie 9.7 Å apart. There, at one mean-value k-point, away from Γ, VASP relaxed 20 defect structures with PBEsol, and then, with r²SCAN, the best at each charge that the defect held. A relaxation stops, often at its first step in the second functional, once it is predicted to gain under 4 meV more in the first or 8 meV in the second, and that gain is counted. One that runs out of steps may have up to 50 meV left. The size correction (after Kumagai and Oba) uses a static permittivity of 9.3.", "VASP then relaxed the perfect cell and six of the defect's structures in HSE06, on the same lattice. The perfect cell's atoms hardly moved. The valence-band top is the perfect cell's highest level, moved by r²SCAN's step from its k-point to the true top, and the gap of 2.6 eV is HSE06's by our DFT code.", "With r²SCAN, VASP also relaxed the states that are stable or nearly so in a larger supercell, of 96 atoms whose images lie 13.7 Å apart, and corrected them likewise. That changed their energies by +0.02 eV at 0 and +0.01 eV at −1. HSE06 wasn't run in that cell, and its energies at those charges are given the same changes.", "As the Fermi level rises through the gap, the defect's charge goes from 0 to −1. (0/−1) is shallow: no deeper state of its hole was found, and a hydrogen-like model with a calculated band mass of 0.78 free-electron masses binds it by roughly 0.12 eV. No positive state was found to be stable in the gap (though the crossing (+1/−1) lies only 0.06 eV inside the valence band).", "Counting from the valence-band top, the study from r²SCAN's energies, in the same gap, has (0/−1) shallow, about 0.12 eV from the valence-band top by a hydrogen-like model.", "At a charge of −1, it has 4 Zn at 1.97 Å, where Se had 4 Zn at 2.45 Å.", "At a charge of +1 it can rearrange, but the best such structure that was found misses being stable by 0.25 eV where it comes nearest: it has 1 Se at 2.00 Å and 3 Zn at 2.01 to 2.03 Å, where Se had 4 Zn at 2.45 Å, and lies 1.1 Å off the site, and one Se atom has moved 1.0 Å towards the defect's site.", "The defect's own relaxation in HSE06 gained 0.92 eV at +3, 0.05 eV at +2, 0.01 eV at +1, 0.01 eV at 0 and 0.00 eV at −1.", "At a charge of +3 and +1 at least one starting structure didn't settle, or rearranged the whole cell, and is left out.", "A shallow level's depth isn't the hybrid's own, since the model takes its mass and permittivity from the study in r²SCAN. HSE06 often makes so wide a gap too narrow, by a few tenths of an eV or, in the widest, by over 2 eV, so levels may lie further from one edge or both than is given, and one just inside the true gap may be missed."]}, "run_times": {"this_property": ["Our DFT code, r²SCAN single point (8 atoms, 54 k-points): 5 s on 4 vCPUs (AMD EPYC).", "Our DFT code, HSE06 single point (8 atoms, 54 k-points): 9 s on 16 vCPUs (AMD EPYC).", "Our DFT code, r²SCAN single point with band energies (8 atoms, 108 k-points, bands at 4 k-points): 7 s on 4 vCPUs (AMD EPYC).", "Our DFT code, r²SCAN DFPT Γ-point phonons, permittivity and Born charges with their ground state (8 atoms, 5×5×5 k-mesh, 5×5×5 k-mesh for the density and further k-points of its own for the field's response): 20 s on 16 vCPUs (AMD EPYC).", "pydefect, finite-size charge corrections, 28 runs: 2 to 3 s each on 4 vCPUs (AMD EPYC), summing to 66 s.", "Its runs, timed or not, include those on the perfect crystal, and the semilocal search for the defect's structures."]}}